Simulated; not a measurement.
{"formula": "CaPdZnGa2", "space_group": "I-4m2", "property": "Bader charges", "method": {"name": "r²SCAN, with Bader's analysis of the density", "program": "our DFT code", "known_error": "In our tests on over 100 crystals, our DFT code's and VASP's mean charges of an element differed by 0.01 e in the median, and by about 0.3 e at most, in perchlorates, where our DFT code's match a calculation with all the electrons."}, "notes": ["A Bader charge is not an oxidation state: in a salt it's usually smaller, and in an alloy it also counts how the atoms share the space.", "Our own script averages the atoms' charges, and gives any maximum of the density on a bond between two like atoms of a non-metal or metalloid to those atoms.", "Electrons between the atoms, as in an electride, count as an atom's unless the density has a maximum there."], "values": {"mean_charges_e": {"Ca": 1.42, "Pd": -0.86, "Zn": -0.09, "Ga": -0.24}, "mean_basin_volumes_Å3": {"Ca": 14.3, "Pd": 22.8, "Zn": 17.2, "Ga": 19.9}}, "structure": {"cell": {"a": 4.24, "c": 10.481}, "sites": [["Ca", "2a", 0, 0, 0], ["Pd", "2c", 0, 0.5, 0.25], ["Zn", "2d", 0, 0.5, 0.75], ["Ga", "4e", 0, 0, 0.3797]], "relaxed_in": "r²SCAN", "starting_structure": "a calculated one from the Alexandria database"}, "ground_state": {"method": "r²SCAN", "program": "our DFT code", "energy_above_hull_meV_per_atom": 42, "magnetic_order": "none"}, "run_times": {"this_property": ["Our DFT code, r²SCAN single point with Bader charges (5 atoms, 972 k-points): 18 s on 4 vCPUs (AMD EPYC)."]}}